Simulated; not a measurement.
{"material": "amorphous Ta₆₇Ba₃₃ oxide", "family": "optical oxide films and glasses", "design": {"base": "Ta", "second": "Ba", "second_percent": 33, "third": null, "third_percent": 0, "fourth": null, "fourth_percent": 0}, "nominal_atomic_percent": {"Ba": 10.98, "O": 66.72, "Ta": 22.3}, "method": "One cell of this glass, which learned potentials quenched from the melt and DFT then relaxed. One cell's values scatter about the glass's. Springs kept the hot anions from pairing. So fast a quench leaves more disorder than a real glass has, and the composition may really crystallise or unmix. VASP then calculated the cells in r²SCAN+rVV10 at one k-point, without spin. A cell counts as relaxed if no force is over 0.15 eV/Å. A learned potential proposes how the ions follow a strain or a field, and directions in which it slides are pinned. That can leave one cell's modulus a fifth too high. The moduli are Voigt's averages, an upper bound. Neighbours are counted within 1.32 times the cation's usual distance to its three nearest anions, and their means are over the cations. The mean bond length averages each kind of bond's median. The formation energy is from the elements' crystals and molecules, whose runs had their own cutoff and k-meshes, with no correction. The electrons' responses are plain r²SCAN's. The spectrum is of independent electrons on a finer mesh, with the empty bands raised by HSE06's shift. Tauc's line is fitted where α is 30,000 to 200,000 per cm, and no gap is given where it ends well below the cells' lowest transitions. The index is at 633 nm, from ε∞ in a finite field, with that spectrum's dispersion.", "check_against_measurements": {"summary": "Against measurements on dense films and bulk glasses of oxides and oxynitrides, this method's mean error, and its root-mean-square error in a change, were: density 1% low and 5% (45 cases); Young's modulus 18% low and 21% (29 cases); index 1% high and 3% (34 cases); dielectric constant κ 3% low and 37% (76 cases); Tauc gap 13% low and 23% (31 cases, and 1 with no value). Over amorphous materials of all sorts, they were 1% high and 2% for 50 bond lengths, and 1% high and 13% for 53 coordination numbers. No formation energy or thermal conductivity was compared.", "properties": {"density": {"bar": "met", "least_change_taken_as_resolved": "12%"}, "Young's modulus": {"bar": "missed, with an error in a change of 21% (23% among films), against a bar of 11% and 64% for predicting no change", "least_change_taken_as_resolved": "26%"}, "refractive index": {"bar": "missed, with an error in a change of 4.1% among films, against a bar of 3.5% and 19% for predicting no change", "least_change_taken_as_resolved": "7%"}, "dielectric constant κ": {"bar": "missed, with an error in a change of 37% (45% among films), against a bar of 15% and 90% for predicting no change", "least_change_taken_as_resolved": "57%"}, "Tauc gap": {"bar": "missed, with an error in a change of 23%, against a bar of 9% and 39% for predicting no change", "least_change_taken_as_resolved": "26%"}, "mean bond length": {"bar": "missed, with an error in a change of 2.7% among films, against a bar of 2% and 22% for predicting no change", "least_change_taken_as_resolved": "4%"}, "mean coordination number": {"bar": "missed, with an error in a change of 13% (15% among films), against a bar of 10% and 69% for predicting no change", "least_change_taken_as_resolved": "17%"}}}, "atoms_in_the_cell": {"Ba": 11, "O": 66, "Ta": 22}, "density_g_per_cm3": 6.959, "youngs_modulus_gpa": 59.915, "mean_coordination": 6.182, "mean_bond_length_angstrom": 2.267, "formation_energy_ev_per_atom": -3.186, "bulk_modulus_gpa": 58.4, "shear_modulus_gpa": 22.541, "failures": [], "structure_from_the_learned_potential": {"cubic_cell_side_angstrom": 11.67, "positions_angstrom": {"Ba": [[4.375, 10.026, 5.426], [1.891, 3.896, 0.308], [11.188, 7.529, 2.676], [8.319, 8.414, 5.504], [6.86, 1.446, 4.522], [3.06, 11.524, 10.017], [3.845, 7.8, 0.819], [8.243, 4.592, 6.85], [10.008, 11.462, 8.504], [9.96, 3.651, 2.671], [9.146, 3.399, 10.627]], "O": [[6.204, 0.011, 2.278], [10.799, 11.614, 5.949], [10.971, 9.137, 4.707], [9.11, 5.93, 1.901], [2.032, 3.021, 2.788], [8.652, 8.482, 2.705], [8.565, 0.596, 10.595], [10.5, 3.714, 5.689], [0.576, 10.343, 7.553], [3.05, 3.157, 5.021], [9.557, 6.028, 9.533], [0.098, 4.888, 7.797], [10.451, 6.495, 5.843], [5.617, 0.357, 11.263], [7.733, 10.497, 0.428], [7.231, 7.332, 8.936], [5.363, 3.827, 9.392], [7.712, 4.007, 4.254], [8.744, 1.694, 6.497], [4.242, 2.308, 0.73], [5.656, 2.461, 6.694], [0.675, 6.893, 10.907], [3.609, 10.784, 0.815], [3.27, 0.862, 5.831], [3.719, 4.36, 7.378], [1.551, 11.231, 4.31], [7.121, 10.307, 4.282], [0.487, 1.943, 4.65], [1.613, 2.55, 7.389], [7.645, 7.263, 11.597], [6.632, 0.39, 8.758], [1.451, 9.428, 9.854], [4.649, 6.523, 7.817], [1.215, 7.127, 8.163], [2.292, 5.772, 2.181], [5.557, 3.404, 2.841], [6.125, 8.941, 7.054], [9.38, 1.584, 3.892], [9.207, 11.05, 2.27], [10.74, 2.253, 8.685], [1.853, 8.967, 5.995], [4.285, 4.928, 11.487], [3.635, 0.82, 3.033], [8.367, 9.614, 9.654], [11.549, 4.442, 10.273], [5.659, 9.591, 9.962], [2.018, 5.597, 5.575], [4.419, 7.079, 10.089], [6.253, 8.673, 1.906], [4.133, 5.326, 4.043], [10.952, 10.746, 11.272], [1.028, 8.828, 1.032], [2.357, 4.741, 9.534], [4.052, 1.669, 8.526], [5.888, 5.271, 5.772], [0.314, 5.016, 3.884], [10.021, 8.215, 0.059], [10.136, 1.7, 0.85], [3.611, 9.263, 8.124], [1.446, 2.017, 10.207], [6.991, 3.345, 0.283], [7.112, 6.697, 3.828], [4.11, 7.598, 5.458], [6.093, 5.659, 1.823], [7.704, 3.021, 8.66], [10.698, 8.15, 9.312]], "Ta": [[7.475, 10.076, 2.447], [6.073, 2.216, 8.492], [4.62, 0.502, 1.393], [2.258, 1.482, 4.226], [6.206, 5.014, 3.863], [0.084, 8.882, 11.159], [8.796, 7.811, 10.152], [7.623, 7.028, 1.853], [5.547, 8.174, 8.622], [9.553, 0.002, 0.5], [4.112, 5.259, 9.408], [0.473, 10.262, 5.507], [6.921, 10.997, 10.385], [0.011, 5.199, 5.872], [5.437, 3.864, 0.956], [11.521, 6.252, 9.363], [1.795, 8.884, 7.969], [10.257, 1.712, 5.457], [3.434, 2.502, 6.93], [4.036, 5.907, 5.998], [0.641, 3.109, 8.976], [2.262, 4.698, 3.661]]}}, "structure_relaxed_by_dft": {"cubic_cell_side_angstrom": 11.604, "positions_angstrom": {"Ba": [[4.414, 10.005, 5.397], [1.854, 3.872, 0.307], [11.126, 7.485, 2.65], [8.288, 8.37, 5.504], [6.794, 1.433, 4.491], [3.0, 11.467, 9.995], [3.789, 7.813, 0.786], [8.171, 4.66, 6.873], [9.882, 11.396, 8.405], [9.944, 3.622, 2.66], [9.067, 3.404, 10.599]], "O": [[6.221, 0.037, 2.241], [10.731, 11.558, 5.913], [10.891, 9.071, 4.703], [9.073, 5.875, 1.849], [1.99, 2.991, 2.767], [8.637, 8.421, 2.694], [8.539, 0.61, 10.53], [10.378, 3.716, 5.666], [0.592, 10.298, 7.502], [3.053, 3.13, 4.992], [9.507, 5.972, 9.454], [0.09, 4.836, 7.759], [10.351, 6.487, 5.863], [5.592, 0.391, 11.174], [7.733, 10.46, 0.429], [7.204, 7.261, 8.846], [5.345, 3.801, 9.368], [7.676, 3.972, 4.242], [8.643, 1.629, 6.479], [4.163, 2.292, 0.716], [5.61, 2.431, 6.663], [0.692, 6.845, 10.861], [3.618, 10.695, 0.827], [3.192, 0.825, 5.815], [3.702, 4.339, 7.348], [1.49, 11.185, 4.192], [7.087, 10.259, 4.272], [0.465, 1.972, 4.652], [1.606, 2.544, 7.35], [7.584, 7.209, 11.507], [6.647, 0.344, 8.665], [1.475, 9.341, 9.787], [4.637, 6.488, 7.777], [1.225, 7.078, 8.087], [2.262, 5.75, 2.17], [5.481, 3.371, 2.833], [6.129, 8.94, 7.031], [9.294, 1.568, 3.865], [9.228, 10.961, 2.265], [10.642, 2.23, 8.604], [1.879, 8.949, 5.925], [4.225, 4.911, 11.422], [3.664, 0.814, 3.044], [8.323, 9.557, 9.587], [11.467, 4.399, 10.23], [5.633, 9.52, 9.953], [1.992, 5.557, 5.553], [4.387, 7.053, 10.028], [6.247, 8.635, 1.882], [4.102, 5.301, 4.025], [10.94, 10.703, 11.183], [1.052, 8.796, 1.041], [2.308, 4.722, 9.465], [4.038, 1.651, 8.507], [5.855, 5.244, 5.751], [0.283, 5.016, 3.868], [9.972, 8.165, 0.051], [10.114, 1.719, 0.85], [3.636, 9.221, 8.084], [1.421, 1.975, 10.166], [6.925, 3.228, 0.305], [7.085, 6.665, 3.81], [4.086, 7.585, 5.456], [6.072, 5.604, 1.807], [7.668, 3.011, 8.611], [10.652, 8.096, 9.245]], "Ta": [[7.474, 10.031, 2.441], [6.051, 2.172, 8.46], [4.616, 0.505, 1.38], [2.227, 1.462, 4.185], [6.174, 4.977, 3.848], [0.102, 8.836, 11.096], [8.74, 7.741, 10.075], [7.586, 6.989, 1.839], [5.51, 8.142, 8.578], [9.542, 0.012, 0.494], [4.08, 5.223, 9.353], [0.469, 10.22, 5.455], [6.9, 10.933, 10.325], [11.582, 5.181, 5.849], [5.384, 3.835, 0.95], [11.482, 6.208, 9.302], [1.816, 8.839, 7.892], [10.16, 1.72, 5.439], [3.428, 2.473, 6.888], [4.001, 5.881, 5.972], [0.616, 3.073, 8.929], [2.235, 4.669, 3.649]]}}, "run_times": ["melt and quench on the learned potential PET-MAD-S 1.6 (with VASP's single points, to correct its pressure), 6 runs (97 to 99 atoms): 6,395 to 12,802 s each on 4 vCPUs (AMD EPYC).", "r²SCAN+rVV10 relaxation in VASP, 6 runs (97 to 99 atoms): 869 to 3,307 s each on 16 vCPUs (AMD EPYC, Intel Xeon).", "r²SCAN response to a field in VASP, 4 runs (99 atoms): 1,307 to 3,634 s each on 16 vCPUs (AMD EPYC, Intel Xeon).", "r²SCAN response to a field in VASP (again, by damped steps, as the Born charges had missed their sum rule) (99 atoms): 5,341 s on 16 vCPUs (AMD EPYC).", "r²SCAN+rVV10 force constants in VASP, 4 runs (99 atoms): 1,162 to 1,863 s each on 16 vCPUs (AMD EPYC, Intel Xeon).", "r²SCAN+rVV10 elastic constants in VASP, 6 runs (97 to 99 atoms): 1,302 to 2,264 s each on 16 vCPUs (AMD EPYC, Intel Xeon).", "HSE06 levels in VASP, 4 runs (99 atoms): 308 to 427 s each on 16 vCPUs (AMD EPYC).", "r²SCAN optical spectrum in VASP, 4 runs (99 atoms): 662 to 1,082 s each on 16 vCPUs (Intel Xeon)."]}